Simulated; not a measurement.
{"formula": "V12Zn3Si", "space_group": "Pmmm", "property": "Bader charges", "method": {"name": "r²SCAN, with Bader's analysis of the density", "program": "our DFT code", "known_error": "In our tests on over 100 crystals, our DFT code's and VASP's mean charges of an element differed by 0.01 e in the median, and by about 0.3 e at most, in perchlorates, where our DFT code's match a calculation with all the electrons."}, "notes": ["Sites are numbered by element in the order of the structure's list, and are given only where an element's atoms differ by 0.05 e or more.", "A Bader charge is not an oxidation state: in a salt it's usually smaller, and in an alloy it also counts how the atoms share the space.", "Our own script averages the atoms' charges, and gives any maximum of the density on a bond between two like atoms of a non-metal or metalloid to those atoms.", "Electrons between the atoms, as in an electride, count as an atom's unless the density has a maximum there.", "The remaining notes are on the crystal's structure and ground state.", "r²SCAN can give a metal moments that are too large, or that the real one lacks, and can choose the wrong order."], "caution": "The crystal's structure or ground state is in some doubt; see the notes after the results.", "values": {"mean_charges_e": {"V": 0.4, "Zn": -1.11, "Si": -1.5}, "charges_of_unlike_sites_e": {"V1": 0.36, "V2": 0.46, "V3": 0.38, "V4": 0.43, "V5": 0.4}, "mean_basin_volumes_Å3": {"V": 12.3, "Zn": 16.2, "Si": 18.0}}, "structure": {"cell": {"a": 4.744, "b": 4.759, "c": 9.483}, "sites": [["V", "2m", 0, 0.2492, 0], ["V", "2n", 0, 0.2567, 0.5], ["V", "2s", 0.5, 0, 0.1229], ["V", "2s", 0.5, 0, 0.3741], ["V", "4x", 0.2512, 0.5, 0.2562], ["Zn", "1f", 0.5, 0.5, 0], ["Zn", "2q", 0, 0, 0.2512], ["Si", "1h", 0.5, 0.5, 0.5]], "relaxed_in": "r²SCAN", "starting_structure": "a calculated one from the Alexandria database"}, "ground_state": {"method": "r²SCAN", "program": "our DFT code", "energy_above_hull_meV_per_atom": 36, "magnetic_order": "antiferromagnetic"}, "notes_on_the_results": {"notes": ["The remaining notes are on the crystal's structure and ground state.", "In its magnetic order, a distortion shifts atoms by up to 0.02 Å, which is averaged out in the structure that is given."]}, "run_times": {"this_property": ["Our DFT code, r²SCAN single point with Bader charges (32 atoms, 224 k-points, spin-polarised): 12 min on 16 vCPUs (Intel Xeon)."]}}